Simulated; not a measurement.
{"formula": "Ca3Cu", "space_group": "Pnma", "property": "orbital make-up of the electronic states", "method": {"name": "r²SCAN, with Löwdin's projections of the states", "program": "our DFT code", "known_error": "In our tests on 61 crystals, our DFT code and VASP agreed within 0.05 eV on a centre and 1 point on a share nine times in ten, but another choice of orbitals often changes a share by 10 to 60% of itself, and typically moves a centre by 0.1 eV, or by 0.3 for an early metal's d and 0.7 for a metal's p."}, "notes": ["Our DFT code projects the states on free atoms' orbitals, made orthogonal by Löwdin's method, and our own script averages over energy, so counts and shares are approximate.", "A shell's centre is the mean energy of the middle 80% of its filled states, over all its element's atoms, and its marks are the means around their 10% and 90% points. Its count includes its share of the bonds, so a formally empty shell has one too.", "Energies are from the Fermi level, and states are counted down to −12 eV. A shell may have gaps between its marks, so its centre is a mean and needn't be a level. Weight in a distant band can pull a mark far out, and the centre too.", "Densities of states are of both spins, and are converged to about 5%, except beside narrow peaks and in dips. Those at the Fermi level are averaged over about 0.1 eV, so beside a steep edge they take in its tail.", "The empty d shell of Ca is projected on for the shares, and not for the counts.", "The d shell of Ca is wide enough to take in part of the neighbours' states, so its weight at the Fermi level can be too high."], "caution": "Some of these results are doubtful; see the notes after them.", "structure": {"cell": {"a": 7.634, "b": 10.069, "c": 6.785}, "sites": [["Ca", "4c", 0.04, 0.25, 0.1496], ["Ca", "8d", 0.174, 0.0676, 0.6677], ["Cu", "4c", 0.3794, 0.25, 0.9496]], "relaxed_in": "r²SCAN", "starting_structure": "a calculated one from the Alexandria database"}, "values": {"filled_shells": {"Cu 3d": {"electrons_per_atom": 9.9, "centre_eV": -2.95, "lower_mark_eV": -3.0, "upper_mark_eV": -2.9}}, "states_at_the_fermi_level_per_eV_per_atom": 0.87, "mean_states_per_eV_per_atom_in_ranges_from_the_fermi_level": {"−1.5 to 0 eV": 0.55, "−0.3 to 0 eV": 0.73, "0 to 0.3 eV": 0.94, "0 to 1.5 eV": 1.11}, "shares_at_the_fermi_level_percent": {"Ca 3d": 57, "Cu 3d": 1, "the rest": 42}, "states_at_the_fermi_level_per_eV_per_atom_of_its_element": {"Ca 3d": 0.66, "Cu 3d": 0.046}}, "ground_state": {"method": "r²SCAN", "program": "our DFT code", "energy_above_hull_meV_per_atom": 28, "magnetic_order": "none"}, "notes_on_the_results": {"notes": ["Within 1.5 eV of the Fermi level the density of states, per eV and atom and averaged over about 0.1 eV, is highest (1.37) at +0.55 eV. Within 1.5 eV of the Fermi level it is lowest (0.40) at −0.80 eV.", "The rest of the states lies in shells that aren't named, such as most elements' outer s, or in no orbital, as between the atoms. At the Fermi level it is so large that the named shells are a poor description. Most metals' empty p shells aren't projected on, so their neighbours' counts and shares take in part of that weight."]}, "run_times": {"this_property": ["Our DFT code, r²SCAN single point with density of states, 2 runs (16 atoms, 120 k-points, 630-point k-mesh for the density of states): 55 s each on 16 vCPUs (AMD EPYC).", "Of these, the runs added for the analysis of the shells (methods run: r²SCAN) used 15 vCPU-minutes.", "Of these, the runs added for the analysis of the Fermi level (methods run: r²SCAN) used 15 vCPU-minutes.", "A calculation may also rest on runs that weren't added for it."]}}